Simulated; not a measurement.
{"formula": "LaAg2F6", "space_group": "C2/m", "property": "plasma frequency and Fermi velocity", "method": {"name": "r²SCAN", "program": "The DFT code and BoltzTraP2 26.3.1", "known_error": "In our tests on 28 metals, its plasma frequencies missed the measured ones by 13% in the median and were mostly too high, most of all in the magnets Fe and FeSn, at 1.7 and 2.6 times the measured."}, "notes": ["BoltzTraP2 interpolated the bands from 947 irreducible k-points. The sums over the Fermi surface are at 300 K, without spin–orbit coupling. The plasma frequency is Drude's, unscreened. All electrons are taken to have one mean free path λ, which isn't calculated. Correlations that make electrons heavier are left out.", "These are the figures of the magnetic order that is given, and can change much with that order.", "The remaining notes are on the crystal's structure and ground state.", "Without a U, r²SCAN can turn an insulating oxide or halide with moments into a metal.", "r²SCAN can give a metal moments that are too large, or that the real one lacks, and can choose the wrong order."], "caution": "Some of these results are doubtful; see the notes after them.", "structure": {"cell": {"a": 11.763, "b": 4.274, "c": 7.569, "beta": 124.77}, "sites": [["Ag", "4i", 0.1852, 0, 0.6304], ["La", "2a", 0, 0, 0], ["F", "4i", 0.005, 0, 0.6961], ["F", "4i", 0.2439, 0, 0.3269], ["F", "4i", 0.3772, 0, 0.955]], "relaxed_in": "r²SCAN", "starting_structure": "a calculated one from the Alexandria database"}, "values": {"plasma_frequency_eV": 0.97, "rms_fermi_velocity_1e5_m_per_s": 1.3, "resistivity_times_mean_free_path_1e-16_ohm_m2": 69.2, "lowest_plasma_frequency_eV": 0.21, "highest_plasma_frequency_eV": 1.64, "resistivity_times_mean_free_path_along_best_axis_1e-16_ohm_m2": 24.4, "resistivity_times_mean_free_path_along_worst_axis_1e-16_ohm_m2": null, "spin_polarisation_of_current_percent": -100}, "ground_state": {"method": "r²SCAN", "program": "dft", "energy_above_hull_meV_per_atom": 107, "magnetic_order": "ferromagnetic", "kind_of_order_is_decided_in_this_method": false}, "notes_on_the_results": {"notes": ["The plasma frequency is 1.64 eV along b, 0.32 at 2° from the normal to the bc plane and 0.21 at 2° from c, with a root mean square of 0.97.", "The resistivity times λ is 24.4 × 10⁻¹⁶ Ω m² along b, 636 at 2° from the normal to the bc plane and 1400 at 2° from c, with a harmonic mean of 69.2. A product of over 999 isn't given as a value, since it is only rough, and the k-mesh's noise can make it far too low.", "The mean plasma frequency is 0.00 eV for the majority spin and 0.97 eV for the minority spin, which add in squares. In these sums the two spins have 0.00 and 0.37 states per eV and atom. With one relaxation time, the current's spin polarisation is 100%, in favour of the minority spin.", "Its free electrons move almost only along one direction. Such a metal often opens a gap by a Peierls distortion, which needs a larger cell or less symmetry than the relaxation allows.", "The remaining notes are on the crystal's structure and ground state.", "Started from a learned potential's guess instead, DFT relaxes the crystal into another form, with space group C2/m and 17.34 Å³ per atom, which is 11 meV per atom lower, and which the energy above the hull doesn't count.", "The magnetic order is undecided, since the lowest states are too close to rank with confidence."]}, "run_times": {"this_property": ["r²SCAN single point with band energies, 6 runs (9 atoms, 768 k-points, spin-polarised): from 23 s (bands at 128 k-points) to 45 s (bands at 320 k-points) on 16 vCPUs, summing to 3.1 min.", "BoltzTraP2, band interpolation and Boltzmann transport, 3 runs (9 atoms, 2 bands): from 4 s (128 irreducible k-points) to 5 s (947 irreducible k-points) on 4 vCPUs (AMD EPYC), summing to 13 s.", "Together these used 51 vCPU-minutes."]}}